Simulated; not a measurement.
{"formula": "Cs2KPd3F12", "space_group": "C2", "property": "magnetic ordering temperature, exchange couplings and magnons", "method": {"name": "r²SCAN fit to collinear orders' energies, with a classical Monte Carlo", "program": "The DFT code and UppASD 6.0.2", "known_error": "On insulators in our tests, it came within a quarter of the measured ordering temperature for 8 of 17, and was mostly too high."}, "notes": ["These values belong to the calculated collinear order, which may well not be the real one, and another order would have others.", "The couplings are from the energies of collinear orders, with the relaxed crystal held. 22 runs were made, in cells of up to 72 atoms. The k-meshes have 16 to 32 points.", "The model leaves out anisotropy, which can hold a collinear order against a small gain.", "The Curie–Weiss temperature is much rougher than an ordering temperature, and can have the wrong sign where couplings compete.", "A coupling's neighbours are the number of such pairs that an atom of its first site has, on average.", "With the same couplings, quantum spins S would have mean-field and Curie–Weiss temperatures (S + 1)/S times as large as these classical ones.", "An element's sites are numbered as they come in the structure.", "The remaining notes are on the crystal's structure and ground state.", "The crystal's structure is within 0.1 Å of space group C2/m.", "r²SCAN can choose the wrong magnetic order, or give one to a crystal that really has none."], "caution": "Some of these results are doubtful; see the notes after them.", "values": {"neel_temperature_K": null, "mean_field_temperature_K": null, "curie_weiss_temperature_K": -475, "model_keeps_the_order": false, "magnon_bandwidth_meV": null, "mean_spins_with_what_they_induce_μB": {"Pd1": 0.7, "Pd2": 0.7}, "chief_couplings": [{"pair": "Pd1–Pd2", "distance_Å": 3.84, "neighbours": 2, "spins": "parallel", "J_meV": -22.9}, {"pair": "Pd1–Pd2", "distance_Å": 3.86, "neighbours": 2, "spins": "opposed", "J_meV": -29.9}, {"pair": "Pd1–Pd2", "distance_Å": 6.71, "neighbours": 2, "spins": "opposed", "J_meV": -3.0}, {"pair": "Pd1–Pd2", "distance_Å": 6.73, "neighbours": 2, "spins": "parallel", "J_meV": -2.5}, {"pair": "Pd2–Pd2", "distance_Å": 3.89, "neighbours": 2, "spins": "opposed", "J_meV": -30.6}, {"pair": "Pd2–Pd2", "distance_Å": 6.63, "neighbours": 1, "spins": "parallel", "J_meV": -4.0}, {"pair": "Pd1–Pd1", "distance_Å": 7.23, "neighbours": 2, "spins": "opposed", "J_meV": -2.5}]}, "structure": {"cell": {"a": 13.246, "b": 7.788, "c": 7.232, "beta": 122.91}, "sites": [["Cs", "4c", 0.124, 0, 0.4031], ["K", "2a", 0, 0.5012, 0], ["Pd", "2b", 0, 0.5023, 0.5], ["Pd", "4c", 0.2497, 0.7503, 0.9991], ["F", "4c", 0.0756, 0.6958, 0.7361], ["F", "4c", 0.0793, 0.3136, 0.7386], ["F", "4c", 0.1281, 0.5021, 0.4512], ["F", "4c", 0.1862, 0.0011, 0.9454], ["F", "4c", 0.1913, 0.2849, 0.1894], ["F", "4c", 0.191, 0.7157, 0.1881]], "relaxed_in": "r²SCAN", "starting_structure": "a calculated one from the Alexandria database"}, "ground_state": {"method": "r²SCAN", "program": "dft", "energy_above_hull_meV_per_atom": 23, "magnetic_order": "antiferromagnetic"}, "notes_on_the_results": {"notes": ["They are fitted to E = −Σ J e·e over pairs of unit vectors, so a positive J favours parallel spins. There are 16 couplings, out to 7.7 Å, which take in those of longer bonds. Of the couplings, 9 are too small to tell from none, and taken as none. The fit misses the energies by 1.8 meV per spin, where those energies span 88 meV per spin. With only 7 of the couplings it misses by 3.1, so the others may be standing in for something else, and the results are rough.", "All of one atom's couplings add up to: Pd1 +19.8, Pd2 +64.7 meV. In such a sum each counts as positive where it favours this order. In the model, parallel spins lie 86 meV per spin above this order, with the structure held.", "Cooled in UppASD, the model ends in a spiral or canted state, 7.4 meV per spin below this order. That gain is 22.8% of the cooled state's energy. In that state the Pd1–Pd2 pairs at 3.84 Å that are parallel in this order have a mean cosine of −0.09, and the Pd2–Pd2 pairs at 3.89 Å that are opposed in this order have a mean cosine of −0.63.", "In a classical Monte Carlo (UppASD) the cooled state orders at 68 K, against 255 K in mean field. Since that state isn't the collinear order that was calculated, neither of its temperatures is given as a value. In one direction its order has next to no stiffness, since its layers or chains are hardly coupled or since couplings cancel, and a lone layer or chain of such spins never quite orders. So the Monte Carlo's figure is only an estimate: the temperature at which the order spreads across the finite sample that was simulated, or across one of its layers. Whether and where the real crystal orders would depend on its anisotropy and on quantum fluctuations, which are left out.", "The remaining notes are on the crystal's structure and ground state.", "The crystal's relaxation began in space group R-3m with 18 atoms in the primitive cell, and didn't keep that symmetry.", "Against the structure on which the magnetic orders were first compared, the lowest one's relaxation strains the crystal by up to 5.1% and shifts atoms by up to 0.65 Å.", "Without a U, the gap in r²SCAN of a compound with moments on an open d shell can be several times too narrow."]}, "run_times": {"this_property": ["r²SCAN single point, 22 runs (spin-polarised): from 26 s (36 atoms, 32 k-points) to 4.6 min (72 atoms, 16 k-points) on 16 vCPUs (Intel Xeon), summing to 29 min.", "UppASD, classical Heisenberg Monte Carlo temperature scan with the model's ground state (6 spins and 24 couplings per cell, supercells of some thousands of spins): 25 s on 16 vCPUs (Intel Xeon).", "Together these used 7.9 vCPU-hours."]}}